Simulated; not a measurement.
{"material": "CoSi on 3C-SiC(001)", "family": "contacts to silicon carbide", "design": {"semiconductor": "3C-SiC", "face": "(001)", "contact": "CoSi"}, "name": "CoSi on 3C-SiC(001)", "semiconductor": "3C-SiC", "semiconductor_face": "(001)", "contact": "CoSi", "contact_structure": "FeSi type", "contact_space_group": "P2_13", "spin": "none, so any magnetic order is left out", "terminating_element": null, "segregated_element": null, "method": "Periodic cells of alternating semiconductor and contact, each with two interfaces and its own orientation of the contact, which takes the strain. The learned potential PET-MAD chose each cell's endings and arrangement. Our DFT code then relaxed all but the semiconductor's middle in r²SCAN (PAW, 480 eV). A barrier joins r²SCAN's Fermi level to the bulk's HSE06 band edges through the electrostatic potential in that middle, with spin–orbit coupling in the valence edge. It and the interface energy are means of the cell's two interfaces. The interface energy is against the bulk semiconductor and the strained contact, whose strain energy is the learned potential's, at the chemical potentials given, and against the pure element for any added atoms. A relaxation has settled once its forces are under 0.12 eV/Å and the next step promises under 0.03 eV, or once they are under 0.35 eV/Å and two steps have gained under 0.03 eV.", "check_against_measurements": {"summary": "This method failed its comparison with measurements on such contacts. Against 8 published barriers of cleanly laid or reacted contacts on bare 6H-SiC, it was 0.39 eV off (root mean square), and 0.18 eV too high on average. Seven more, on oxygen-covered 3C-SiC, were 0.71 eV too low. Over all 15, the difference between two contacts was 0.51 eV off, which is worse than the 0.41 eV of predicting none, and had the right sign in only 12 of 23 pairs that differ by 0.2 eV or more. Most compounds, and interface energies, are unchecked. The calculated gaps are 0.11 to 0.14 eV under the measured ones in Hara's thesis (Kyoto University). So these values are this method's, and aren't known to be a real contact's.", "properties": {}}, "notes": ["every interface is clean and at 0 K; the search lets the outer 3 to 4 Å of each crystal mix, which for a reactive metal can take up most or all of the contact, as that may be only 11 Å thick", "the search is short and can miss the lowest arrangement, and the barriers have no image lowering or band bending", "the k-mesh is shifted to leave out the zone's centre, so states at a band's very edge aren't sampled; a negative barrier means that the Fermi level lies in the band, and its size is rough", "VASP supplied the band edges' small steps from the k-mesh to the true extrema, and the spin–orbit shift"], "electron_barrier_eV": 0.39, "hole_barrier_eV": 1.83, "hse06_band_gap_eV": 2.22, "interface_energy_J_per_m2": 1.71, "values_are": "means over the cells", "cells_without_a_result": 0, "barrier_standard_error_eV": 0.19, "barrier_standard_error_is": "from the 0.27 eV by which such a contact's cells usually scatter", "chemical_potentials_against_the_elements_eV": {"Si": -0.36, "C": -0.36, "Co": -0.63}, "cells": [{"contact_face": "(100)", "contact_strains_percent": [-0.7, -0.7], "area_angstrom2": 37.9, "formula": "C36Co28Si68", "electron_barrier_eV": 0.41, "hole_barrier_eV": 1.81, "interface_energy_J_per_m2": 1.74, "k_mesh": [4, 4, 1], "largest_force_eV_per_angstrom": 0.05, "relaxation_settled": true, "thickest_mixed_layer_angstrom": 0.0, "contact_atoms": 56, "contact_atoms_over_3.6_angstrom_from_the_semiconductors": 40, "structure_from_the_learned_potential": {"lattice_angstrom": [[6.157, 0.0, 0.0], [0.0, 6.157, 0.0], [1.03, -2.073, 37.136]], "species": ["Co", "Co", "Si", "Si", "Si", "Si", "Co", "Co", "Co", "Co", "Si", "Si", "Si", "Si", "Co", "Co", "Si", "Si", "Si", "Si", "C", "C", "C", "C", "Si", "Si", "Si", "Si", "C", "C", "C", "C", "Si", "Si", "Si", "Si", "C", "C", "C", "C", "Si", "Si", "Si", "Si", "C", "C", "C", "C", "Si", "Si", "Si", "Si", "C", "C", "C", "C", "Si", "Si", "Si", "Si", "C", "C", "C", "C", "Si", "Si", "Si", "Si", "C", "C", "C", "C", "Si", "Si", "Si", "Si", "C", "C", "C", "C", "Si", "Si", "Si", "Si", "C", "C", "C", "C", "Si", "Si", "Si", "Si", "Co", "Co", "Si", "Si", "Si", "Si", "Co", "Co", "Co", "Co", "Si", "Si", "Si", "Si", "Co", "Co", "Co", "Co", "Si", "Si", "Si", "Si", "Co", "Co", "Co", "Co", "Si", "Si", "Si", "Si", "Co", "Co", "Co", "Co", "Si", "Si", "Si", "Si", "Co", "Co"], "cartesian_positions_angstrom": [[3.608, 0.631, -15.19], [0.529, 3.71, -15.19], [4.567, 4.597, -15.117], [1.489, 1.518, -15.117], [2.081, 5.174, -14.303], [5.159, 2.096, -14.303], [6.048, 6.125, -14.267], [2.969, 3.046, -14.267], [2.07, 0.854, -12.958], [5.149, 3.932, -12.958], [1.118, 3.084, -12.896], [4.196, 6.162, -12.896], [0.475, 5.463, -12.107], [3.554, 2.384, -12.107], [2.806, 4.549, -12.097], [5.884, 1.471, -12.097], [4.484, 4.594, -10.469], [1.406, 1.516, -10.469], [1.671, 4.628, -10.242], [4.75, 1.549, -10.242], [1.525, 3.047, -9.287], [4.603, 6.125, -9.287], [4.63, 3.119, -9.249], [1.551, 0.04, -9.248], [3.077, 3.074, -8.178], [6.156, 6.153, -8.177], [3.083, 0.011, -8.166], [0.004, 3.089, -8.166], [3.07, 4.619, -7.09], [6.149, 1.54, -7.09], [3.086, 1.545, -7.083], [0.007, 4.624, -7.083], [4.616, 4.619, -5.992], [1.537, 1.54, -5.992], [4.619, 1.542, -5.986], [1.541, 4.621, -5.986], [1.539, 0.003, -4.902], [1.538, 3.079, -4.904], [4.617, 0.001, -4.904], [4.618, 3.082, -4.902], [3.079, 3.079, -3.81], [3.079, 0.0, -3.81], [6.157, 3.079, -3.81], [6.157, 0.0, -3.81], [3.079, 4.618, -2.721], [3.079, 1.539, -2.721], [6.157, 4.618, -2.721], [6.157, 1.539, -2.721], [4.618, 1.539, -1.633], [4.618, 4.618, -1.633], [1.539, 1.539, -1.633], [1.539, 4.618, -1.633], [4.618, 3.079, -0.544], [4.618, 0.0, -0.544], [1.539, 3.079, -0.544], [1.539, 0.0, -0.544], [0.0, 0.0, 0.544], [0.0, 3.079, 0.544], [3.079, 0.0, 0.544], [3.079, 3.079, 0.544], [0.0, 1.539, 1.633], [0.0, 4.618, 1.633], [3.079, 1.539, 1.633], [3.079, 4.618, 1.633], [1.539, 4.618, 2.721], [1.539, 1.539, 2.721], [4.618, 4.618, 2.721], [4.618, 1.539, 2.721], [1.539, 0.0, 3.81], [1.539, 3.079, 3.81], [4.618, 0.0, 3.81], [4.618, 3.079, 3.81], [3.08, 3.079, 4.9], [3.078, -0.004, 4.893], [6.157, 3.075, 4.893], [6.158, 0.0, 4.899], [6.155, 4.609, 5.989], [3.076, 1.53, 5.989], [3.082, 4.624, 5.998], [6.16, 1.545, 5.997], [1.532, 4.61, 7.074], [4.611, 1.531, 7.073], [1.549, 1.537, 7.085], [4.628, 4.615, 7.085], [1.505, 6.141, 8.156], [4.584, 3.062, 8.156], [1.576, 3.089, 8.195], [4.654, 0.011, 8.195], [3.074, 6.013, 9.147], [6.152, 2.934, 9.147], [3.109, 3.21, 9.378], [0.031, 0.131, 9.378], [0.078, 1.81, 11.006], [3.156, 4.888, 11.006], [5.32, 4.134, 11.011], [2.241, 1.056, 11.011], [4.622, 0.414, 11.803], [1.544, 3.493, 11.803], [3.769, 2.54, 11.854], [0.69, 5.618, 11.854], [4.66, 4.717, 13.174], [1.581, 1.639, 13.174], [2.53, 5.609, 13.208], [5.608, 2.53, 13.208], [3.112, 3.119, 14.021], [0.033, 0.04, 14.021], [3.997, 1.002, 14.094], [0.919, 4.08, 14.094], [0.024, 1.882, 15.36], [3.102, 4.961, 15.36], [5.224, 4.074, 15.408], [2.145, 0.995, 15.408], [1.563, 3.494, 16.233], [4.642, 0.415, 16.233], [3.754, 2.535, 16.288], [0.675, 5.614, 16.288], [1.565, 1.642, 17.555], [4.644, 4.72, 17.555], [5.604, 2.532, 17.61], [2.525, 5.61, 17.61], [0.027, 0.031, 18.431], [3.106, 3.11, 18.431], [0.916, 4.071, 18.486], [3.994, 0.992, 18.486], [0.025, 1.88, 19.751], [3.104, 4.958, 19.751], [5.223, 4.072, 19.808], [2.145, 0.993, 19.808], [1.564, 3.491, 20.634], [4.642, 0.412, 20.634], [3.754, 2.533, 20.679], [0.676, 5.612, 20.679]]}, "structure_relaxed_in_r2scan": {"lattice_angstrom": [[6.157, 0.0, 0.0], [0.0, 6.157, 0.0], [1.026, -2.055, 37.191]], "species": ["Co", "Co", "Si", "Si", "Si", "Si", "Co", "Co", "Co", "Co", "Si", "Si", "Si", "Si", "Co", "Co", "Si", "Si", "Si", "Si", "C", "C", "C", "C", "Si", "Si", "Si", "Si", "C", "C", "C", "C", "Si", "Si", "Si", "Si", "C", "C", "C", "C", "Si", "Si", "Si", "Si", "C", "C", "C", "C", "Si", "Si", "Si", "Si", "C", "C", "C", "C", "Si", "Si", "Si", "Si", "C", "C", "C", "C", "Si", "Si", "Si", "Si", "C", "C", "C", "C", "Si", "Si", "Si", "Si", "C", "C", "C", "C", "Si", "Si", "Si", "Si", "C", "C", "C", "C", "Si", "Si", "Si", "Si", "Co", "Co", "Si", "Si", "Si", "Si", "Co", "Co", "Co", "Co", "Si", "Si", "Si", "Si", "Co", "Co", "Co", "Co", "Si", "Si", "Si", "Si", "Co", "Co", "Co", "Co", "Si", "Si", "Si", "Si", "Co", "Co", "Co", "Co", "Si", "Si", "Si", "Si", "Co", "Co"], "cartesian_positions_angstrom": [[3.619, 0.616, -15.21], [0.541, 3.694, -15.21], [4.572, 4.576, -15.139], [1.494, 1.498, -15.139], [2.089, 5.153, -14.326], [5.168, 2.074, -14.326], [6.049, 6.111, -14.282], [2.97, 3.033, -14.282], [2.092, 0.821, -12.998], [5.17, 3.899, -12.998], [1.132, 3.064, -12.908], [4.21, 6.142, -12.908], [0.49, 5.437, -12.125], [3.568, 2.359, -12.125], [2.83, 4.518, -12.11], [5.909, 1.439, -12.11], [4.469, 4.595, -10.46], [1.391, 1.516, -10.46], [1.673, 4.633, -10.253], [4.752, 1.555, -10.253], [1.516, 3.047, -9.286], [4.594, 6.126, -9.286], [4.632, 3.121, -9.244], [1.554, 0.042, -9.245], [3.074, 3.074, -8.183], [6.152, 6.153, -8.183], [3.078, 0.017, -8.167], [-0.0, 3.096, -8.166], [3.068, 4.62, -7.088], [6.146, 1.541, -7.087], [3.085, 1.548, -7.075], [0.006, 4.627, -7.075], [4.614, 4.619, -5.996], [1.535, 1.541, -5.995], [4.619, 1.544, -5.987], [1.54, 4.623, -5.987], [1.54, 0.004, -4.898], [1.538, 3.079, -4.901], [4.616, 0.0, -4.901], [4.618, 3.082, -4.898], [3.079, 3.079, -3.81], [3.079, 0.0, -3.81], [6.157, 3.079, -3.81], [6.157, 0.0, -3.81], [3.079, 4.618, -2.721], [3.079, 1.539, -2.721], [6.157, 4.618, -2.721], [6.157, 1.539, -2.721], [4.618, 1.539, -1.633], [4.618, 4.618, -1.633], [1.539, 1.539, -1.633], [1.539, 4.618, -1.633], [4.618, 3.079, -0.544], [4.618, 0.0, -0.544], [1.539, 3.079, -0.544], [1.539, 0.0, -0.544], [0.0, 0.0, 0.544], [0.0, 3.079, 0.544], [3.079, 0.0, 0.544], [3.079, 3.079, 0.544], [0.0, 1.539, 1.633], [0.0, 4.618, 1.633], [3.079, 1.539, 1.633], [3.079, 4.618, 1.633], [1.539, 4.618, 2.721], [1.539, 1.539, 2.721], [4.618, 4.618, 2.721], [4.618, 1.539, 2.721], [1.539, 0.0, 3.81], [1.539, 3.079, 3.81], [4.618, 0.0, 3.81], [4.618, 3.079, 3.81], [3.079, 3.081, 4.904], [3.076, -0.002, 4.897], [6.154, 3.076, 4.897], [6.158, 0.003, 4.904], [6.15, 4.61, 5.983], [3.072, 1.531, 5.983], [3.078, 4.628, 5.996], [6.157, 1.549, 5.996], [1.524, 4.616, 7.074], [4.602, 1.537, 7.074], [1.546, 1.542, 7.09], [4.625, 4.62, 7.09], [1.5, 6.14, 8.15], [4.578, 3.062, 8.15], [1.574, 3.099, 8.193], [4.652, 0.021, 8.193], [3.066, 6.018, 9.157], [6.144, 2.939, 9.157], [3.105, 3.226, 9.364], [0.026, 0.147, 9.364], [0.102, 1.783, 11.012], [3.181, 4.861, 11.012], [5.339, 4.123, 11.027], [2.261, 1.044, 11.027], [4.635, 0.402, 11.806], [1.556, 3.481, 11.806], [3.798, 2.521, 11.895], [0.72, 5.6, 11.895], [4.665, 4.721, 13.18], [1.587, 1.642, 13.18], [2.544, 5.602, 13.223], [5.623, 2.524, 13.223], [3.121, 3.119, 14.035], [0.042, 0.04, 14.035], [4.003, 0.994, 14.105], [0.924, 4.072, 14.105], [0.034, 1.891, 15.38], [3.113, 4.97, 15.38], [5.228, 4.072, 15.432], [2.149, 0.994, 15.432], [1.573, 3.493, 16.251], [4.651, 0.414, 16.251], [3.751, 2.532, 16.295], [0.673, 5.61, 16.295], [1.568, 1.629, 17.582], [4.646, 4.707, 17.582], [5.61, 2.529, 17.63], [2.532, 5.608, 17.63], [0.032, 0.029, 18.452], [3.11, 3.108, 18.452], [0.932, 4.072, 18.5], [4.01, 0.993, 18.5], [0.028, 1.889, 19.788], [3.107, 4.968, 19.788], [5.224, 4.067, 19.833], [2.146, 0.989, 19.833], [1.566, 3.491, 20.652], [4.645, 0.413, 20.652], [3.748, 2.527, 20.704], [0.669, 5.606, 20.704]]}}, {"contact_face": "(100)", "contact_strains_percent": [-0.7, -0.7], "area_angstrom2": 37.9, "formula": "C36Co28Si68", "electron_barrier_eV": 0.36, "hole_barrier_eV": 1.86, "interface_energy_J_per_m2": 1.68, "k_mesh": [4, 4, 1], "largest_force_eV_per_angstrom": 0.064, "relaxation_settled": true, "thickest_mixed_layer_angstrom": 0.0, "contact_atoms": 56, "contact_atoms_over_3.6_angstrom_from_the_semiconductors": 40, "structure_from_the_learned_potential": {"lattice_angstrom": [[6.157, 0.0, 0.0], [0.0, 6.157, 0.0], [-0.952, -2.143, 37.167]], "species": ["Co", "Co", "Si", "Si", "Si", "Si", "Co", "Co", "Co", "Co", "Si", "Si", "Si", "Si", "Co", "Co", "Si", "Si", "Si", "Si", "C", "C", "C", "C", "Si", "Si", "Si", "Si", "C", "C", "C", "C", "Si", "Si", "Si", "Si", "C", "C", "C", "C", "Si", "Si", "Si", "Si", "C", "C", "C", "C", "Si", "Si", "Si", "Si", "C", "C", "C", "C", "Si", "Si", "Si", "Si", "C", "C", "C", "C", "Si", "Si", "Si", "Si", "C", "C", "C", "C", "Si", "Si", "Si", "Si", "C", "C", "C", "C", "Si", "Si", "Si", "Si", "C", "C", "C", "C", "Si", "Si", "Si", "Si", "Co", "Co", "Si", "Si", "Si", "Si", "Co", "Co", "Co", "Co", "Si", "Si", "Si", "Si", "Co", "Co", "Co", "Co", "Si", "Si", "Si", "Si", "Co", "Co", "Co", "Co", "Si", "Si", "Si", "Si", "Co", "Co", "Co", "Co", "Si", "Si", "Si", "Si", "Co", "Co"], "cartesian_positions_angstrom": [[4.246, 5.492, -15.204], [1.168, 2.414, -15.204], [0.279, 0.292, -15.131], [3.358, 3.37, -15.131], [5.845, 3.954, -14.337], [2.767, 0.876, -14.337], [1.82, 4.843, -14.274], [4.898, 1.765, -14.274], [4.021, 3.952, -12.971], [0.942, 0.874, -12.971], [1.826, 3.024, -12.894], [4.905, 6.102, -12.894], [5.598, 2.396, -12.145], [2.52, 5.475, -12.145], [0.214, 4.562, -12.101], [3.293, 1.483, -12.101], [4.773, 4.589, -10.453], [1.695, 1.51, -10.453], [1.406, 4.629, -10.252], [4.484, 1.55, -10.252], [4.624, 6.125, -9.29], [1.546, 3.046, -9.29], [4.604, 3.115, -9.245], [1.526, 0.037, -9.245], [3.079, 6.152, -8.176], [0.0, 3.074, -8.176], [6.15, 0.012, -8.167], [3.072, 3.09, -8.167], [0.007, 4.62, -7.09], [3.086, 1.542, -7.09], [3.069, 4.624, -7.082], [6.148, 1.545, -7.082], [1.54, 1.54, -5.992], [4.619, 4.619, -5.992], [1.536, 4.621, -5.985], [4.615, 1.542, -5.984], [1.538, 0.003, -4.902], [1.54, 3.079, -4.904], [4.618, -0.0, -4.904], [4.617, 3.082, -4.902], [3.079, 3.079, -3.81], [3.079, 0.0, -3.81], [6.157, 3.079, -3.81], [6.157, 0.0, -3.81], [3.079, 4.618, -2.721], [3.079, 1.539, -2.721], [6.157, 4.618, -2.721], [6.157, 1.539, -2.721], [4.618, 1.539, -1.633], [4.618, 4.618, -1.633], [1.539, 1.539, -1.633], [1.539, 4.618, -1.633], [4.618, 3.079, -0.544], [4.618, 0.0, -0.544], [1.539, 3.079, -0.544], [1.539, 0.0, -0.544], [0.0, 0.0, 0.544], [0.0, 3.079, 0.544], [3.079, 0.0, 0.544], [3.079, 3.079, 0.544], [0.0, 1.539, 1.633], [0.0, 4.618, 1.633], [3.079, 1.539, 1.633], [3.079, 4.618, 1.633], [1.539, 4.618, 2.721], [1.539, 1.539, 2.721], [4.618, 4.618, 2.721], [4.618, 1.539, 2.721], [1.539, 0.0, 3.81], [1.539, 3.079, 3.81], [4.618, 0.0, 3.81], [4.618, 3.079, 3.81], [3.08, 3.075, 4.892], [3.078, -0.001, 4.899], [6.156, 3.078, 4.899], [6.158, -0.004, 4.892], [0.002, 1.528, 5.988], [3.081, 4.607, 5.989], [6.156, 4.624, 5.997], [3.077, 1.545, 5.995], [1.547, 4.608, 7.075], [4.626, 1.529, 7.074], [1.531, 1.537, 7.082], [4.609, 4.615, 7.083], [1.57, 6.142, 8.15], [4.649, 3.063, 8.15], [4.581, 0.004, 8.196], [1.502, 3.082, 8.196], [0.006, 6.017, 9.155], [3.084, 2.938, 9.155], [3.042, 0.147, 9.36], [6.121, 3.226, 9.36], [6.095, 4.83, 11.006], [3.016, 1.752, 11.006], [3.925, 4.057, 11.045], [0.846, 0.978, 11.045], [1.477, 3.362, 11.797], [4.555, 0.284, 11.797], [5.483, 2.479, 11.874], [2.404, 5.558, 11.874], [0.216, 0.278, 13.178], [3.294, 3.356, 13.178], [5.483, 4.303, 13.242], [2.404, 1.225, 13.242], [4.9, 1.816, 14.034], [1.822, 4.895, 14.034], [0.865, 2.704, 14.109], [3.943, 5.783, 14.109], [6.135, 4.891, 15.378], [3.056, 1.813, 15.378], [0.862, 0.854, 15.424], [3.941, 3.932, 15.424], [4.524, 0.273, 16.247], [1.446, 3.352, 16.247], [2.404, 5.541, 16.3], [5.483, 2.462, 16.3], [0.217, 0.275, 17.571], [3.296, 3.353, 17.571], [2.406, 1.233, 17.625], [5.484, 4.312, 17.625], [1.826, 4.893, 18.446], [4.904, 1.814, 18.446], [0.867, 2.704, 18.501], [3.946, 5.782, 18.501], [6.133, 4.89, 19.77], [3.054, 1.811, 19.77], [0.863, 0.852, 19.824], [3.942, 3.931, 19.824], [4.524, 0.27, 20.648], [1.445, 3.349, 20.648], [2.404, 5.54, 20.693], [5.483, 2.462, 20.693]]}, "structure_relaxed_in_r2scan": {"lattice_angstrom": [[6.157, 0.0, 0.0], [0.0, 6.157, 0.0], [-0.921, -2.128, 37.204]], "species": ["Co", "Co", "Si", "Si", "Si", "Si", "Co", "Co", "Co", "Co", "Si", "Si", "Si", "Si", "Co", "Co", "Si", "Si", "Si", "Si", "C", "C", "C", "C", "Si", "Si", "Si", "Si", "C", "C", "C", "C", "Si", "Si", "Si", "Si", "C", "C", "C", "C", "Si", "Si", "Si", "Si", "C", "C", "C", "C", "Si", "Si", "Si", "Si", "C", "C", "C", "C", "Si", "Si", "Si", "Si", "C", "C", "C", "C", "Si", "Si", "Si", "Si", "C", "C", "C", "C", "Si", "Si", "Si", "Si", "C", "C", "C", "C", "Si", "Si", "Si", "Si", "C", "C", "C", "C", "Si", "Si", "Si", "Si", "Co", "Co", "Si", "Si", "Si", "Si", "Co", "Co", "Co", "Co", "Si", "Si", "Si", "Si", "Co", "Co", "Co", "Co", "Si", "Si", "Si", "Si", "Co", "Co", "Co", "Co", "Si", "Si", "Si", "Si", "Co", "Co", "Co", "Co", "Si", "Si", "Si", "Si", "Co", "Co"], "cartesian_positions_angstrom": [[4.211, 5.47, -15.205], [1.133, 2.391, -15.205], [0.243, 0.268, -15.145], [3.321, 3.347, -15.145], [5.814, 3.935, -14.351], [2.736, 0.857, -14.351], [1.777, 4.825, -14.282], [4.856, 1.746, -14.282], [3.998, 3.933, -12.994], [0.92, 0.854, -12.994], [1.79, 2.999, -12.901], [4.868, 6.077, -12.901], [5.579, 2.387, -12.166], [2.501, 5.466, -12.166], [0.208, 4.566, -12.11], [3.287, 1.488, -12.11], [4.797, 4.586, -10.449], [1.718, 1.508, -10.449], [1.425, 4.634, -10.263], [4.503, 1.556, -10.263], [4.64, 6.125, -9.296], [1.561, 3.046, -9.295], [4.613, 3.116, -9.242], [1.535, 0.038, -9.243], [3.089, 6.152, -8.184], [0.01, 3.074, -8.183], [6.162, 0.017, -8.173], [3.083, 3.095, -8.173], [0.014, 4.622, -7.09], [3.092, 1.543, -7.09], [3.074, 4.626, -7.078], [6.153, 1.547, -7.078], [1.545, 1.541, -5.997], [4.624, 4.62, -5.997], [1.541, 4.624, -5.988], [4.619, 1.545, -5.988], [1.54, 0.005, -4.899], [1.541, 3.08, -4.901], [4.62, 0.001, -4.902], [4.618, 3.083, -4.899], [3.079, 3.079, -3.81], [3.079, 0.0, -3.81], [6.157, 3.079, -3.81], [6.157, 0.0, -3.81], [3.079, 4.618, -2.721], [3.079, 1.539, -2.721], [6.157, 4.618, -2.721], [6.157, 1.539, -2.721], [4.618, 1.539, -1.633], [4.618, 4.618, -1.633], [1.539, 1.539, -1.633], [1.539, 4.618, -1.633], [4.618, 3.079, -0.544], [4.618, 0.0, -0.544], [1.539, 3.079, -0.544], [1.539, 0.0, -0.544], [0.0, 0.0, 0.544], [0.0, 3.079, 0.544], [3.079, 0.0, 0.544], [3.079, 3.079, 0.544], [0.0, 1.539, 1.633], [0.0, 4.618, 1.633], [3.079, 1.539, 1.633], [3.079, 4.618, 1.633], [1.539, 4.618, 2.721], [1.539, 1.539, 2.721], [4.618, 4.618, 2.721], [4.618, 1.539, 2.721], [1.539, 0.0, 3.81], [1.539, 3.079, 3.81], [4.618, 0.0, 3.81], [4.618, 3.079, 3.81], [3.081, 3.079, 4.898], [3.077, 0.005, 4.905], [6.156, 3.084, 4.905], [6.16, 0.001, 4.898], [0.004, 1.535, 5.985], [3.083, 4.614, 5.985], [6.157, 4.631, 5.997], [3.079, 1.552, 5.997], [1.552, 4.622, 7.079], [4.631, 1.544, 7.079], [1.531, 1.549, 7.089], [4.61, 4.628, 7.089], [1.574, 6.152, 8.147], [4.653, 3.074, 8.147], [4.581, 0.022, 8.2], [1.503, 3.101, 8.2], [0.013, 6.044, 9.165], [3.092, 2.966, 9.165], [3.043, 0.177, 9.356], [6.122, 3.255, 9.356], [6.104, 4.832, 11.011], [3.025, 1.754, 11.011], [3.925, 4.047, 11.064], [0.846, 0.969, 11.064], [1.459, 3.337, 11.801], [4.538, 0.259, 11.801], [5.472, 2.467, 11.891], [2.393, 5.546, 11.891], [0.207, 0.249, 13.18], [3.286, 3.328, 13.18], [5.474, 4.285, 13.248], [2.396, 1.207, 13.248], [4.888, 1.794, 14.042], [1.809, 4.872, 14.042], [0.853, 2.685, 14.101], [3.932, 5.764, 14.101], [6.111, 4.878, 15.388], [3.032, 1.8, 15.388], [0.853, 0.836, 15.44], [3.931, 3.915, 15.44], [4.513, 0.259, 16.257], [1.434, 3.338, 16.257], [2.396, 5.517, 16.3], [5.474, 2.438, 16.3], [0.22, 0.26, 17.591], [3.298, 3.339, 17.591], [2.399, 1.222, 17.638], [5.477, 4.301, 17.638], [1.82, 4.882, 18.46], [4.898, 1.803, 18.46], [0.857, 2.703, 18.507], [3.936, 5.782, 18.507], [6.116, 4.881, 19.797], [3.037, 1.802, 19.797], [0.859, 0.841, 19.841], [3.938, 3.919, 19.841], [4.517, 0.261, 20.659], [1.438, 3.339, 20.659], [2.402, 5.52, 20.71], [5.48, 2.442, 20.71]]}}], "notes_on_the_results": {"notes": ["the chemical potentials given are in the middle of the range that the two crystals allow; the search could add or remove atoms at those, as if from a reservoir, and the interface energy includes what that gained; had the two crystals been their only source, with pure elements left over, the same cells would give about 2.0 J/m², or less if those elements reacted in turn"]}, "run_times": ["structure search with the learned potential PET-MAD, 2 runs (132 atoms): 1,080 to 1,121 s each on 16 vCPUs (AMD EPYC).", "r²SCAN relaxation in our DFT code, 2 runs (132 atoms): 58 s each on 16 vCPUs (Intel Xeon).", "r²SCAN single point in our DFT code (132 atoms): 280 s on 16 vCPUs (AMD EPYC).", "r²SCAN single point in our DFT code (132 atoms): 82 s on 16 vCPUs (AMD EPYC)."]}